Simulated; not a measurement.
{"formula": "Ca2Al2SiO7", "space_group": "P2_1", "property": "surface energy and band edges", "of": {"face": "(0 0 1)", "termination": "O, with CaSiO at 1.38 Å beneath it as cut"}, "method": {"name": "r²SCAN on a slab, with HSE06 for the band edges that are marked so", "program": "dft", "known_error": "In our tests on ten faces, ionisation energies were on average 0.4 eV off in HSE06 and 0.8 in r²SCAN, and up to 1.1 and 1.7 too low (MgO), and seven faces' affinities 0.3 and 0.4 eV off on average, and up to 0.9 and 1.2; the surface energy is untested."}, "notes": ["The band edges are the crystal's own, and leave out the face's states in the gap.", "The cut isn't flat, but goes round some atoms.", "The cut breaks 15.5 Ca–O (2.43 to 2.48 Å) and 5.2 Al–O (1.77 Å) bonds per nm², for the two new faces together.", "The slab is bare and stoichiometric. A learned potential (PET-OMat) chose its cut and starting positions, from which r²SCAN relaxed it, with its middle held. A reconstruction may have been missed.", "The remaining notes are on the crystal's structure and ground state.", "The gap in r²SCAN is typically 20 to 30% too narrow, by our tests."], "caution": "The crystal's structure or ground state is in some doubt; see the notes after the results.", "structure": {"cell": {"a": 5.044, "b": 7.674, "c": 7.698, "beta": 90.76}, "sites": [["Ca", "2a", 0.0042, 0, 0.3974], ["Ca", "2a", 0.0213, 0.32, 0.0721], ["Al", "2a", 0.4626, 0.5251, 0.8938], ["Al", "2a", 0.4982, 0.6662, 0.256], ["Si", "2a", 0.4472, 0.8114, 0.6068], ["O", "2a", 0.1978, 0.0247, 0.1119], ["O", "2a", 0.236, 0.3097, 0.3968], ["O", "2a", 0.2996, 0.7491, 0.425], ["O", "2a", 0.3023, 0.3338, 0.8216], ["O", "2a", 0.3077, 0.5741, 0.0902], ["O", "2a", 0.3105, 0.0008, 0.6441], ["O", "2a", 0.3204, 0.6832, 0.7535]], "relaxed_in": "r²SCAN", "starting_structure": "a calculated one from the Alexandria database", "slab": {"atoms": 72, "thickness_A": 23.1, "surface_cell": {"a": 5.04, "b": 7.67, "gamma": 90.0}}}, "values": {"surface_energy_J_per_m2": 1.76, "ionisation_energy_eV": 7.98, "electron_affinity_eV": 2.87, "ionisation_energy_hse06_eV": 8.78, "electron_affinity_hse06_eV": 2.66, "gap_at_face_eV": 3.76, "filled_surface_states_above_valence_top_eV": 1.02, "empty_surface_states_below_conduction_bottom_eV": 0.33, "tensile_surface_stress_averaged_over_directions_N_per_m": 0.7, "outer_atoms_move_out_from_slab_middle_A": {"O": -0.28}}, "ground_state": {"method": "r²SCAN", "program": "dft", "energy_above_hull_meV_per_atom": 0, "magnetic_order": "none"}, "notes_on_the_results": {"notes": ["Another cut of this face gives 1.66 J/m².", "The remaining notes are on the crystal's structure and ground state.", "Learned potentials relaxed some other structures of this formula and put them higher, and DFT didn't calculate them, so one may still be lower."]}, "run_times": {"this_property": ["The learned potential PET-OMat, first guess at the structure, which DFT may not use (24 atoms): 11 s on 4 vCPUs (AMD EPYC).", "The learned potential PET-OMat, screening and relaxations of candidate slabs, 3 runs (at most 128 atoms): from 3.0 min (1 face) to 14 min (13 faces) on 16 vCPUs (AMD EPYC), summing to 23 min.", "r²SCAN relaxation in a fixed cell, 8 runs (cell with vacuum): from 30 s (48 atoms, 12 k-points, 6 steps) to 2.4 min (72 atoms, 12 k-points, 12 steps) on 16 vCPUs, summing to 8.8 min.", "r²SCAN single point, 10 runs (cell with vacuum): from 17 s (72 atoms, 4 k-points) to 55 s (120 atoms, 9 k-points) on 16 vCPUs (Intel Xeon), summing to 6.0 min.", "r²SCAN single point, 5 runs: from 29 s (24 atoms, 45 k-points) to 67 s (48 atoms, 6 k-points, cell with vacuum) on 4 vCPUs (Intel Xeon), summing to 3.9 min.", "r²SCAN single point with band energies, 4 runs (cell with vacuum): from 90 s (72 atoms, 12 k-points, bands at 22 k-points) to 3.0 min (96 atoms, 9 k-points, bands at 16 k-points) on 16 vCPUs (Intel Xeon), summing to 8.5 min.", "r²SCAN single point with band energies, 2 runs (24 atoms, bands at 1 k-point): 18 s (16 k-points) and 31 s (36 k-points) on 4 vCPUs (Intel Xeon).", "HSE06 single point (24 atoms, 16 k-points): 18 s on 16 vCPUs (AMD EPYC).", "HSE06 single point, 4 runs (cell with vacuum): from 95 s to 1.9 min (both of those: 72 atoms, 4 k-points) on 16 vCPUs (Intel Xeon), summing to 6.8 min.", "Together these used 14 vCPU-hours.", "These runs were for 4 cuts of its faces together."]}}